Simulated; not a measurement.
{"material": "amorphous Ti₀.₅Y₀.₅O₁.₂₇N₀.₃₂ on monolayer MoS₂", "family": "amorphous insulators on monolayer channels", "design": {"channel": "MoS2", "host": "Y", "guest": "Ti", "share": 0.5, "nitrogen": 0.2}, "what": "one periodic stack of amorphous Ti₀.₅Y₀.₅O₁.₂₇N₀.₃₂ and monolayer MoS₂, with two interfaces", "formula": "Mo12Ti22Y22H8N14O60S24", "method": "A stack is periodic, with one perfect trigonal prismatic sheet of 12 formula units between the two faces of a film of the insulator. The film was melted and quenched alone by the learned potential PET-MAD, with every mass set to 25 u, and four hydrogens on each face, which extra anions balance (two H₂O in an oxide). Restraints kept it within 21 Å, the anions apart, and each hydrogen on an anion near its face. That potential, with D3's dispersion, laid the sheet on the film and set the stack's height. Then r²SCAN+rVV10 relaxed its atoms for up to about eight steps at Γ, and r²SCAN at one other k-point lined up the sheet and the film's middle by the potentials at their atoms. The insulator's edges are medians over 6 cells of the glass alone, which PET-MAD quenched and r²SCAN relaxed. They are from PBE0 with 1/ε∞ of exact exchange, in one snapshot of PET-MAD's zero-point and 300 K vibrations. The sheet is cut from the 2H crystal, as r²SCAN+rVV10 relaxes that. Its edges are the free sheet's in HSE06, each moved as spin–orbit coupling moves r²SCAN's. The code is our DFT code, but for the crystal, the spin–orbit shifts and the glass's ε∞, which are VASP's.", "check_against_measurements": {"summary": "This method failed its check, against 20 barriers for holes by photoemission on MoS₂ and WS₂ of one or more layers. A change of insulator was 1.31 eV off (root mean square), where 0.5 was allowed and predicting no change gives 1.28. The values were 1.0 eV off, and the worst, one each of TiO₂ and ZnO, 2.5 eV. Three changes of channel on silica were 0.95 eV off, against 0.57. Six conduction edges by internal photoemission were from 0.4 eV too low to 1.4 eV too high. These figures are from before hydrogen was tethered to the anions in the melt. The channel's gap, which the barrier for electrons subtracts, is unchecked, as are the density, the permittivity and the bonds.", "properties": {}}, "caveats": ["The barriers rest on the dipoles of the film's faces, which the potential and the assumed amount of hydrogen set, and the standard errors leave that out. The potential feels no long-range field, and nothing keeps a film unpolarised. So a stack's barriers are for the film's middle, between faces whose own can differ by 2 eV. An insulator that is grown on a sheet may meet it quite differently, and its screening of the sheet's gap isn't included.", "A stack has a gap if r²SCAN gives it over 0.3 eV at its one k-point. The others are averaged in, and the mean is unsound if they are the majority.", "By our own rule, a cell is partly crystallised if its cations' strongest Bragg peak is over half a perfect crystal's. Glassy ones have 0.15 to 0.4 of it, and some lie between.", "The hybrid's gaps of these glasses can miss those of real films by about 2 eV either way. Silica's is 9.9 eV against a measured 8.9 (Afanas'ev and Stesmans, 2000).", "The quick quench leaves defects in some films, such as molecules of water, or silicon with under four anions."], "against_photoemission": "This very pair wasn't compared. In the check's TiO₂ on monolayer MoS₂, the barrier for holes is within 0.1 eV of one group's measured value. In the check's TiO₂ on multilayer MoS₂, the barrier for holes is 2.49 eV above one group's measured value. Those two groups' measurements conflict by about 2.5 eV, once the calculated change with thickness is allowed for. Nitrogen moves the valence edge, and this design may miss by another amount.", "this_stack": {"electron_barrier_ev": 2.13, "hole_barrier_ev": 0.028, "r2scan_gap_at_one_k_point_ev": 1.298}, "mean_of_all_stacks": {"electron_barrier_ev": 2.065, "hole_barrier_ev": 0.09, "percent_with_a_gap": 100.0}, "partly_crystallised": false, "strongest_bragg_peak_of_the_cations": 0.248, "closest_pair_across_without_hydrogen": {"atoms": "S–O", "angstrom": 2.83}, "hydrogens_on_no_anion": 0, "oxygens_with_two_or_more_hydrogens": 1, "quench_ps": 13.8, "structure_from_learned_potential": {"lattice_angstrom": [[11.0, 0.0, 0.0], [-5.5, 9.526, 0.0], [0.0, 0.0, 24.069]], "sites_fractional": [["Mo", 0.1684, 0.6628, 0.0602], ["S", 0.8325, 0.3288, 0.9958], ["S", 0.8324, 0.3301, 0.1249], ["Mo", 0.3338, 0.9962, 0.0612], ["S", 0.9982, 0.6624, 0.9969], ["S", 0.9994, 0.6581, 0.1233], ["Mo", 0.1658, 0.1612, 0.0603], ["S", 0.834, 0.8309, 0.9962], ["S", 0.8326, 0.8296, 0.126], ["Mo", 0.3331, 0.4958, 0.06], ["S", 0.999, 0.1615, 0.9958], ["S", 0.0008, 0.1638, 0.1251], ["Mo", 0.5008, 0.83, 0.061], ["S", 0.166, 0.4961, 0.9959], ["S", 0.1669, 0.4963, 0.1247], ["Mo", 0.5005, 0.3283, 0.0603], ["S", 0.1669, 0.9948, 0.9963], ["S", 0.1673, 0.9967, 0.1255], ["Mo", 0.6664, 0.6625, 0.0607], ["S", 0.3332, 0.3278, 0.9959], ["S", 0.3336, 0.3289, 0.124], ["Mo", 0.8335, 0.9969, 0.0611], ["S", 0.5006, 0.6634, 0.9958], ["S", 0.4986, 0.6622, 0.1246], ["Mo", 0.6658, 0.1622, 0.0607], ["S", 0.3367, 0.832, 0.997], ["S", 0.3333, 0.829, 0.1256], ["Mo", 0.8307, 0.4936, 0.0599], ["S", 0.4996, 0.1614, 0.9958], ["S", 0.4998, 0.163, 0.1257], ["Mo", 0.0002, 0.83, 0.0612], ["S", 0.6658, 0.4959, 0.9955], ["S", 0.6668, 0.4955, 0.125], ["Mo", 0.9995, 0.329, 0.0604], ["S", 0.6673, 0.9961, 0.9964], ["S", 0.6667, 0.9969, 0.1255], ["Y", 0.8875, 0.9332, 0.8328], ["Ti", 0.5655, 0.585, 0.8109], ["Y", 0.2123, 0.1684, 0.5034], ["O", 0.8291, 0.6122, 0.3109], ["Y", 0.3898, 0.493, 0.5599], ["O", 0.2161, 0.3901, 0.7578], ["O", 0.3594, 0.3812, 0.4833], ["Y", 0.083, 0.8272, 0.327], ["Ti", 0.0264, 0.2514, 0.734], ["N", 0.2097, 0.3941, 0.8699], ["O", 0.5866, 0.5554, 0.7369], ["O", 0.8774, 0.741, 0.5025], ["O", 0.1641, 0.916, 0.7287], ["N", 0.9208, 0.6493, 0.7009], ["O", 0.7637, 0.3599, 0.3185], ["O", 0.5063, 0.6292, 0.6331], ["N", 0.9534, 0.351, 0.68], ["Ti", 0.0812, 0.6056, 0.5556], ["Ti", 0.7721, 0.7694, 0.4217], ["O", 0.9339, 0.24, 0.3603], ["Y", 0.0024, 0.0764, 0.3747], ["O", 0.3009, 0.143, 0.806], ["N", 0.9017, 0.5245, 0.5856], ["O", 0.8368, 0.2038, 0.7639], ["O", 0.0065, 0.5889, 0.4786], ["Ti", 0.5126, 0.277, 0.6133], ["N", 0.5801, 0.4387, 0.5722], ["O", 0.9847, 0.0173, 0.5441], ["N", 0.79, 0.9499, 0.4237], ["O", 0.0512, 0.181, 0.4561], ["Y", 0.3944, 0.5922, 0.712], ["Y", 0.0147, 0.3697, 0.4611], ["Y", 0.9293, 0.5219, 0.2572], ["Ti", 0.3323, 0.954, 0.5458], ["Ti", 0.3728, 0.2263, 0.3277], ["O", 0.2852, 0.0306, 0.3331], ["Y", 0.6006, 0.8567, 0.3478], ["O", 0.0565, 0.8412, 0.8394], ["O", 0.1173, 0.9569, 0.6292], ["O", 0.3987, 0.6117, 0.3216], ["O", 0.6975, 0.9169, 0.2636], ["Y", 0.3953, 0.4912, 0.4069], ["O", 0.9956, 0.7542, 0.235], ["N", 0.0515, 0.1554, 0.6789], ["Ti", 0.9602, 0.5235, 0.6594], ["O", 0.3659, 0.1322, 0.5661], ["O", 0.5139, 0.2509, 0.3784], ["O", 0.4892, 0.8252, 0.7029], ["O", 0.0459, 0.1488, 0.8009], ["N", 0.6774, 0.9048, 0.5302], ["Ti", 0.4536, 0.5013, 0.2717], ["O", 0.8825, 0.85, 0.7519], ["Ti", 0.2191, 0.9526, 0.8004], ["N", 0.1353, 0.8096, 0.5419], ["Ti", 0.2364, 0.2907, 0.8183], ["Ti", 0.2043, 0.1567, 0.6425], ["Y", 0.8073, 0.7868, 0.2613], ["Y", 0.6866, 0.5746, 0.6503], ["O", 0.4496, 0.4011, 0.8229], ["O", 0.4149, 0.306, 0.2603], ["Ti", 0.8478, 0.0331, 0.4974], ["O", 0.2708, 0.4353, 0.2369], ["O", 0.4562, 0.9582, 0.4936], ["O", 0.2228, 0.6317, 0.7363], ["Y", 0.8866, 0.6336, 0.7944], ["N", 0.1941, 0.5012, 0.403], ["Y", 0.4067, 0.0112, 0.4077], ["O", 0.7186, 0.4005, 0.7948], ["O", 0.573, 0.1207, 0.7422], ["Ti", 0.9685, 0.8516, 0.5704], ["N", 0.3864, 0.2699, 0.6704], ["O", 0.1797, 0.7835, 0.4037], ["O", 0.3346, 0.8792, 0.8032], ["Y", 0.2783, 0.8182, 0.6885], ["Ti", 0.7656, 0.2385, 0.3705], ["O", 0.9675, 0.3436, 0.2446], ["Ti", 0.2465, 0.6665, 0.3705], ["O", 0.4578, 0.6698, 0.8028], ["O", 0.7931, 0.3294, 0.436], ["Ti", 0.0718, 0.7921, 0.464], ["O", 0.7446, 0.1993, 0.8738], ["Y", 0.5083, 0.2847, 0.7517], ["O", 0.617, 0.0641, 0.3646], ["O", 0.1134, 0.4514, 0.5459], ["O", 0.2347, 0.9984, 0.4664], ["Ti", 0.7349, 0.2152, 0.6911], ["O", 0.8642, 0.1967, 0.5219], ["O", 0.4274, 0.8118, 0.4024], ["Y", 0.98, 0.2476, 0.6017], ["Ti", 0.6913, 0.4703, 0.3548], ["O", 0.9804, 0.8511, 0.4075], ["O", 0.5262, 0.4683, 0.3399], ["Ti", 0.5233, 0.8147, 0.4845], ["O", 0.7283, 0.5535, 0.4215], ["O", 0.9792, 0.4911, 0.8227], ["O", 0.7239, 0.753, 0.349], ["O", 0.7394, 0.6797, 0.8415], ["O", 0.4038, 0.6943, 0.5339], ["O", 0.733, 0.0937, 0.6404], ["O", 0.3999, 0.9121, 0.6083], ["O", 0.571, 0.6875, 0.4446], ["O", 0.9905, 0.9566, 0.3017], ["O", 0.7135, 0.9567, 0.8408], ["O", 0.205, 0.2724, 0.585], ["Ti", 0.9707, 0.8429, 0.6901], ["N", 0.8434, 0.7962, 0.6274], ["Y", 0.1311, 0.4032, 0.3106], ["O", 0.599, 0.6112, 0.2335], ["Y", 0.5534, 0.9308, 0.785], ["O", 0.2376, 0.2737, 0.3525], ["Y", 0.2131, 0.5826, 0.8225], ["Ti", 0.8198, 0.3191, 0.8162], ["O", 0.1449, 0.6404, 0.6322], ["N", 0.1216, 0.6153, 0.3084], ["N", 0.6722, 0.3367, 0.6651], ["O", 0.1782, 0.7104, 0.8919], ["Y", 0.5792, 0.8673, 0.6151], ["Y", 0.7709, 0.496, 0.5043], ["H", 0.0592, 0.8115, 0.2061], ["H", 0.2469, 0.3564, 0.2128], ["H", 0.6639, 0.9387, 0.2302], ["H", 0.8967, 0.2484, 0.2367], ["H", 0.1352, 0.7659, 0.8786], ["H", 0.1231, 0.6602, 0.9241], ["H", 0.7401, 0.1059, 0.8684], ["H", 0.2103, 0.3867, 0.9118]]}, "structure_after_r2scan": {"lattice_angstrom": [[11.0, 0.0, 0.0], [-5.5, 9.526, 0.0], [0.0, 0.0, 24.069]], "sites_fractional": [["Mo", 0.1313, 0.5992, 0.0591], ["S", 0.7955, 0.2656, 0.9946], ["S", 0.7964, 0.2652, 0.1241], ["Mo", 0.2978, 0.9329, 0.0594], ["S", 0.9624, 0.5981, 0.9948], ["S", 0.9634, 0.5966, 0.1239], ["Mo", 0.1299, 0.0987, 0.0579], ["S", 0.7973, 0.7659, 0.9942], ["S", 0.7961, 0.766, 0.1239], ["Mo", 0.2958, 0.4322, 0.0574], ["S", 0.9629, 0.0991, 0.9931], ["S", 0.9645, 0.1002, 0.1233], ["Mo", 0.4648, 0.7657, 0.0597], ["S", 0.1282, 0.4333, 0.9933], ["S", 0.1305, 0.4321, 0.1231], ["Mo", 0.4638, 0.2656, 0.0587], ["S", 0.1305, 0.9309, 0.9939], ["S", 0.1311, 0.934, 0.1236], ["Mo", 0.6298, 0.5986, 0.059], ["S", 0.2972, 0.2647, 0.993], ["S", 0.2959, 0.2655, 0.1223], ["Mo", 0.7972, 0.9328, 0.0588], ["S", 0.4648, 0.6005, 0.9934], ["S", 0.4608, 0.5961, 0.123], ["Mo", 0.6299, 0.099, 0.0593], ["S", 0.3011, 0.7673, 0.9957], ["S", 0.2977, 0.7658, 0.1246], ["Mo", 0.7952, 0.4309, 0.0593], ["S", 0.4639, 0.0987, 0.994], ["S", 0.4638, 0.1, 0.1243], ["Mo", 0.9635, 0.7659, 0.0594], ["S", 0.6302, 0.4322, 0.9938], ["S", 0.629, 0.4322, 0.1244], ["Mo", 0.9632, 0.2665, 0.0585], ["S", 0.6303, 0.9327, 0.9942], ["S", 0.6312, 0.9327, 0.1242], ["Y", 0.9078, 0.9576, 0.8301], ["Ti", 0.582, 0.6073, 0.8089], ["Y", 0.2386, 0.2089, 0.5016], ["O", 0.8182, 0.6116, 0.3196], ["Y", 0.4391, 0.5421, 0.5498], ["O", 0.2348, 0.4176, 0.7586], ["O", 0.3713, 0.4164, 0.4742], ["Y", 0.0769, 0.8223, 0.3259], ["Ti", 0.0453, 0.2803, 0.734], ["N", 0.2392, 0.4268, 0.8711], ["O", 0.6035, 0.5748, 0.7355], ["O", 0.8894, 0.7622, 0.5039], ["O", 0.1824, 0.9389, 0.7298], ["N", 0.9387, 0.6721, 0.7016], ["O", 0.7522, 0.3602, 0.322], ["O", 0.5353, 0.656, 0.6318], ["N", 0.9744, 0.3816, 0.6819], ["Ti", 0.1028, 0.6376, 0.5555], ["Ti", 0.7732, 0.7753, 0.4334], ["O", 0.9358, 0.2486, 0.3649], ["Y", 0.0415, 0.0731, 0.3846], ["O", 0.3156, 0.1643, 0.8074], ["N", 0.9274, 0.5511, 0.5885], ["O", 0.8516, 0.2246, 0.7637], ["O", 0.0252, 0.6171, 0.4788], ["Ti", 0.5274, 0.2967, 0.6125], ["N", 0.6006, 0.46, 0.5713], ["O", 0.9993, 0.0506, 0.5483], ["N", 0.8154, 0.9609, 0.429], ["O", 0.0626, 0.2049, 0.4584], ["Y", 0.4141, 0.6136, 0.7084], ["Y", 0.0389, 0.3997, 0.4616], ["Y", 0.9167, 0.5207, 0.2631], ["Ti", 0.3511, 0.9773, 0.5515], ["Ti", 0.3652, 0.2316, 0.3242], ["O", 0.2729, 0.0359, 0.3295], ["Y", 0.6592, 0.9254, 0.3569], ["O", 0.0712, 0.8628, 0.8394], ["O", 0.1347, 0.9835, 0.6294], ["O", 0.371, 0.5873, 0.3122], ["O", 0.6855, 0.9121, 0.267], ["Y", 0.4426, 0.5568, 0.4029], ["O", 0.9652, 0.7428, 0.2363], ["N", 0.0741, 0.1907, 0.6776], ["Ti", 0.0002, 0.5627, 0.6617], ["O", 0.3788, 0.1565, 0.5609], ["O", 0.5008, 0.2568, 0.3786], ["O", 0.5104, 0.8475, 0.7035], ["O", 0.0645, 0.1779, 0.8017], ["N", 0.6907, 0.9542, 0.5296], ["Ti", 0.4385, 0.4942, 0.2662], ["O", 0.8992, 0.8758, 0.7494], ["Ti", 0.236, 0.9744, 0.8012], ["N", 0.1557, 0.8457, 0.5385], ["Ti", 0.2554, 0.3159, 0.8186], ["Ti", 0.2212, 0.1866, 0.6392], ["Y", 0.7796, 0.7684, 0.2739], ["Y", 0.7099, 0.5948, 0.6501], ["O", 0.4672, 0.4227, 0.8218], ["O", 0.4107, 0.3026, 0.2554], ["Ti", 0.8711, 0.0694, 0.5002], ["O", 0.2513, 0.41, 0.2318], ["O", 0.4477, 0.9742, 0.4899], ["O", 0.2364, 0.652, 0.7317], ["Y", 0.9013, 0.6531, 0.794], ["N", 0.2111, 0.5244, 0.4012], ["Y", 0.4011, 0.0295, 0.4066], ["O", 0.7346, 0.4222, 0.7938], ["O", 0.5889, 0.1413, 0.7433], ["Ti", 0.9896, 0.8835, 0.5704], ["N", 0.3996, 0.2866, 0.6695], ["O", 0.2029, 0.807, 0.4019], ["O", 0.3481, 0.894, 0.8028], ["Y", 0.3086, 0.8532, 0.6915], ["Ti", 0.7804, 0.2636, 0.3776], ["O", 0.9612, 0.3511, 0.2461], ["Ti", 0.2595, 0.6816, 0.3659], ["O", 0.4745, 0.693, 0.8005], ["O", 0.8132, 0.3687, 0.4389], ["Ti", 0.084, 0.811, 0.4611], ["O", 0.7555, 0.2174, 0.8732], ["Y", 0.5241, 0.3051, 0.7502], ["O", 0.6246, 0.0933, 0.3822], ["O", 0.1375, 0.4873, 0.5444], ["O", 0.207, 0.0293, 0.4488], ["Ti", 0.7545, 0.2417, 0.6911], ["O", 0.8874, 0.2347, 0.5229], ["O", 0.4578, 0.8064, 0.3993], ["Y", 0.0074, 0.2884, 0.6014], ["Ti", 0.6744, 0.4649, 0.3612], ["O", 0.9668, 0.8253, 0.4051], ["O", 0.5193, 0.4693, 0.3348], ["Ti", 0.5353, 0.8447, 0.4894], ["O", 0.6979, 0.5466, 0.4284], ["O", 0.9949, 0.5087, 0.8211], ["O", 0.6793, 0.7373, 0.3646], ["O", 0.756, 0.702, 0.8397], ["O", 0.4265, 0.7433, 0.5456], ["O", 0.7568, 0.1227, 0.641], ["O", 0.4319, 0.9579, 0.6138], ["O", 0.5847, 0.6975, 0.4729], ["O", 0.9637, 0.9455, 0.3097], ["O", 0.7314, 0.9752, 0.8418], ["O", 0.2324, 0.31, 0.5829], ["Ti", 0.9906, 0.8659, 0.6893], ["N", 0.8636, 0.8188, 0.6266], ["Y", 0.1323, 0.4046, 0.3118], ["O", 0.5882, 0.6126, 0.2295], ["Y", 0.5737, 0.954, 0.7859], ["O", 0.226, 0.2689, 0.346], ["Y", 0.2329, 0.6087, 0.8186], ["Ti", 0.8334, 0.3384, 0.8153], ["O", 0.1759, 0.687, 0.6299], ["N", 0.1146, 0.6225, 0.3094], ["N", 0.6786, 0.3518, 0.6654], ["O", 0.1703, 0.7174, 0.8903], ["Y", 0.6039, 0.8943, 0.617], ["Y", 0.7892, 0.5149, 0.5064], ["H", 0.0212, 0.8008, 0.206], ["H", 0.2297, 0.3207, 0.2162], ["H", 0.6131, 0.8816, 0.2392], ["H", 0.8935, 0.2542, 0.2392], ["H", 0.1345, 0.78, 0.877], ["H", 0.0922, 0.6441, 0.9108], ["H", 0.7552, 0.1261, 0.8679], ["H", 0.2951, 0.4548, 0.9073]]}, "definitions": "The barrier for holes is the channel's valence edge less the insulator's, and that for electrons is the insulator's conduction edge less the channel's. By our own rule, the glass's valence edge passes over one filled level for every 20 anions, which in oxides usually puts it 0.2 to 0.7 eV under the highest, and with nitrogen can put it further. Its conduction edge passes over up to as many empty levels that are spread over fewer than ten atoms.", "run_times": ["r²SCAN and HSE06 on the channel in our DFT code, 2 runs (3 to 12 atoms): 8 to 30 s each on 16 vCPUs (AMD EPYC, Intel Xeon).", "melt, quench and vibrations of the glass with PET-MAD, 6 runs (104 atoms): 1,486 to 3,245 s each on 4 vCPUs (AMD EPYC).", "r²SCAN relaxation of the glass in our DFT code, 6 runs (104 atoms): 222 to 560 s each on 16 vCPUs (AMD EPYC).", "levels of the glass in our DFT code, once with HSE06 and twice with dielectric-dependent PBE0, 6 runs (104 atoms): 264 to 636 s each on 16 vCPUs (AMD EPYC, Intel Xeon).", "melt and quench of the film with PET-MAD, 16 runs (126 atoms): 1,068 to 2,293 s each on 4 vCPUs (AMD EPYC, Intel Xeon).", "relaxation of the sheet on the film with PET-MAD and D3, 16 runs (162 atoms): 354 to 714 s each on 4 vCPUs (AMD EPYC, Intel Xeon).", "r²SCAN+rVV10 relaxation of the stack in our DFT code, 16 runs (162 atoms): 73 to 143 s each on 16 vCPUs (AMD EPYC, Intel Xeon)."]}